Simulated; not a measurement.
{"material": "amorphous Ta₆₀Al₂₄Ge₁₆ oxide", "nominal_atomic_percent": {"Al": 7.55, "Ge": 5.03, "O": 68.55, "Ta": 18.87}, "how_its_cells_were_made": "The learned potential PET-MAD-S 1.6 cooled 6 melts of about 99 atoms (starting temperature 3900 to 4400 K) at 85 to 97 K/ps, with its pressure corrected to DFT's, to 45% of their starting temperature, and then to 300 K in a few ps. VASP, in r²SCAN+rVV10 without spin, then relaxed each glass's atoms and volume at 0 K. Springs kept the hot anions from pairing. So fast a quench leaves more disorder than a real glass has, and the composition may really crystallise or unmix.", "cell": "Number 1 of 6. One cell's values scatter about the glass's.", "atoms_in_the_cell": {"Al": 7, "Ge": 5, "O": 68, "Ta": 19}, "structure": {"method": "A learned potential's quench, last relaxed in r²SCAN+rVV10 by our DFT code.", "cubic_cell_side_angstrom": 10.904, "positions_angstrom": {"Al": [[0.47, 0.66, 7.06], [3.08, 7.96, 1.71], [10.44, 3.08, 7.65], [3.7, 6.34, 8.5], [1.15, 5.57, 4.68], [9.81, 9.13, 7.2], [5.84, 7.88, 3.94]], "Ge": [[5.97, 7.16, 1.52], [8.25, 0.81, 7.74], [6.14, 0.05, 3.75], [2.66, 10.1, 5.24], [7.8, 3.74, 6.06]], "O": [[10.49, 10.76, 0.3], [2.98, 10.29, 9.25], [5.09, 0.79, 2.46], [4.99, 0.59, 10.33], [7.93, 1.26, 9.44], [2.04, 6.87, 8.0], [10.72, 1.58, 8.7], [0.77, 5.34, 10.0], [7.71, 10.64, 3.07], [6.95, 2.97, 2.79], [1.05, 3.9, 4.22], [0.09, 2.26, 6.17], [10.17, 7.5, 8.07], [5.83, 8.05, 0.04], [3.39, 4.81, 9.31], [9.98, 9.38, 2.47], [2.46, 1.61, 3.34], [0.28, 5.83, 6.17], [3.71, 9.51, 1.01], [8.66, 1.51, 1.4], [4.65, 2.29, 8.33], [7.4, 6.98, 9.13], [1.42, 8.48, 1.99], [6.68, 3.86, 8.97], [6.32, 1.33, 4.9], [2.08, 1.37, 7.69], [3.06, 9.16, 6.68], [2.06, 2.76, 10.02], [7.1, 7.71, 2.69], [0.13, 6.59, 3.67], [5.71, 6.44, 4.86], [2.86, 5.84, 4.93], [10.36, 1.69, 3.36], [3.04, 6.48, 0.7], [3.83, 7.97, 9.19], [4.62, 5.79, 7.18], [1.99, 0.78, 0.82], [5.65, 9.49, 4.51], [7.89, 5.29, 6.84], [8.48, 9.61, 8.35], [1.07, 8.56, 10.03], [9.78, 4.59, 8.29], [6.03, 5.44, 1.26], [10.45, 6.89, 0.95], [8.62, 2.6, 7.22], [0.57, 9.81, 7.64], [6.1, 2.75, 0.37], [9.54, 0.12, 6.75], [3.93, 0.5, 5.73], [3.62, 3.25, 6.27], [9.35, 4.42, 2.15], [4.56, 7.53, 2.61], [8.75, 3.48, 4.66], [3.14, 9.98, 3.52], [4.7, 4.15, 3.63], [6.05, 3.58, 5.95], [1.16, 4.56, 1.49], [9.68, 8.59, 5.5], [6.48, 0.98, 7.47], [9.02, 8.74, 0.12], [1.28, 0.33, 5.4], [10.56, 2.88, 0.27], [7.16, 10.23, 0.3], [1.43, 8.76, 4.8], [3.73, 3.61, 1.11], [1.19, 3.99, 7.73], [8.79, 5.04, 10.49], [6.0, 9.52, 8.91]], "Ta": [[0.57, 1.51, 10.54], [6.16, 1.98, 9.62], [10.75, 8.37, 4.0], [8.62, 10.55, 1.4], [8.8, 2.83, 2.84], [0.07, 8.71, 0.65], [3.25, 0.38, 2.18], [10.39, 5.07, 0.62], [2.16, 8.87, 8.32], [0.91, 2.11, 4.42], [4.51, 5.13, 5.41], [2.75, 2.98, 8.17], [7.52, 8.79, 9.77], [4.56, 9.67, 10.13], [7.91, 5.2, 8.79], [2.52, 4.76, 0.21], [5.44, 3.8, 1.96], [5.08, 1.81, 6.31], [0.3, 5.96, 7.98]]}}, "density": {"method": "The volume that VASP's r²SCAN+rVV10 gave after the learned potential's quench.", "known_error": "It was 4% from the measured density (root mean square) in 45 oxide glasses and dense films.", "g_per_cm3": 6.5}, "thermal_conductivity": {"method": "Calculated by the harmonic theory of Allen and Feldman, in r²SCAN+rVV10 without spin, by our plane-wave PAW DFT code. That relaxed the cell's atoms again at its volume, to 0.003 eV/Å, and found its force constants by perturbation theory, at 500 eV and Γ. They were interpolated to 4×4×4 wavevectors, with the long-ranged forces of the Born charges. A mode's diffusivity sums its couplings to the others by the heat flux, and we gave that sum's delta function a Gaussian's standard deviation of 1.2 meV, which is four spacings of the lower half of the modes. The modes have Bose–Einstein statistics, and the structure is frozen at every temperature. Anharmonicity, the long free paths of sound waves, any electrons' heat and a film's interfaces are left out.", "known_error": "It usually reads low, and it failed its check on films. For about 55 bulk oxide glasses at room temperature, it gave a median 0.8 of the measured value, and 0.65 to 1.1 for eight in ten. About a quarter of those were measured as diffusivities, which we multiplied by our own heat capacities. For 19 oxide and nitride films the median was 0.8 too, but that range was 0.5 to 1.6, and it predicted the changes between one laboratory's films no better than assuming none. In–Zn and In–Ga–Zn oxides read 0.45 to 0.75, and no oxide of Hf or Zr could be checked. Other temperatures are nearly unchecked, and the cold values can be much lower still, as Si₃N₄'s was at 100 K.", "at_300_k_w_per_m_k": 0.718, "along_x_y_and_z_at_300_k_w_per_m_k": [0.706, 0.755, 0.694], "by_temperature_w_per_m_k": {"100 K": 0.362, "150 K": 0.495, "200 K": 0.591, "250 K": 0.664, "300 K": 0.718, "400 K": 0.792, "500 K": 0.836, "600 K": 0.864}}, "dielectric_response": {"method": "Perturbation theory in r²SCAN+rVV10 by our DFT code, on a shifted 2×2×2 mesh, with the ions' part from the harmonic modes at Γ. One soft mode can dominate that part in a cell.", "known_error": "These weren't themselves checked against measurements. In 356 oxide cells both constants were a median 2% above those of a method in VASP, whose static constant erred by about 25% against measured oxides. That one was 1.6 to 1.8 times too high for five of nine films with much La or Zr, and only 0.4 to 0.6 of the four highest measured constants, those of Nb₂O₅, SrTa₂O₆, LaLuO₃ and a bismuth borate.", "electronic_dielectric_constant": 3.83, "static_dielectric_constant": 14.4, "mean_born_charges_e": {"Al": 3.21, "Ge": 3.93, "O": -2.26, "Ta": 5.86}}, "run_times": ["r²SCAN+rVV10 relaxation, perturbation theory with a field and Allen–Feldman sums in our DFT code (99 atoms): 496 s on 16 vCPUs (AMD EPYC)."]}